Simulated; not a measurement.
{"formula": "CaCo2Ga5", "space_group": "Immm", "property": "optical response and colour of a metal", "method": {"name": "r²SCAN", "program": "dft", "known_error": "In our tests on 21 metals, its reflectance near 633 nm missed the measured one by 4 percentage points in the median, but by 19 to 28 in copper, TiN and AuAl₂, and in an earlier test by 38 in VN."}, "notes": ["The spectrum is that of independent particles, without local fields or spin–orbit coupling. The free electrons' damping isn't calculated, but taken as 0.1 eV. The transitions between bands are smeared by 0.1 eV, and their lifetimes, which would smooth peaks and dips, are left out.", "A reflectance is a flat surface's at normal incidence, and the colour is that of its mirror reflection in daylight. They and ε are means over polarisations. The film is free-standing and has that mean ε, and the sunlight is AM1.5G. The sphere is far smaller than the wavelength, and a value for a range is a mean over photon energy. The dip is the lowest clear local minimum from 390 to 750 nm, and its place is only rough.", "The lowest plasmon is taken as the first energy at which ε₁ rises through zero with an ε₂ under 2, or under 5 if that zero is sharp. The strongest peak of energy loss can lie far higher. Over 8 eV ε₁ often grazes zero, so the plasmon can be many eV wide, and another zero could have counted. Its energy hasn't been tested against measurement.", "The remaining notes are on the crystal's structure and ground state.", "r²SCAN puts the magnetic metals Cr, Fe and Co too low in energy beside many of their compounds, so one that has been made can seem unstable, most of all where that element is among its competing phases."], "structure": {"cell": {"a": 3.908, "b": 6.83, "c": 9.87}, "sites": [["Ca", "2a", 0, 0, 0], ["Co", "4j", 0.5, 0, 0.271], ["Ga", "2d", 0.5, 0, 0.5], ["Ga", "8l", 0, 0.1971, 0.3415]], "relaxed_in": "r²SCAN", "starting_structure": "a calculated one from the Alexandria database"}, "values": {"unscreened_plasma_energy_of_free_electrons_eV": 4.18, "least_unscreened_plasma_energy_over_polarisations_eV": 3.74, "polarisation_of_plasmon_and_onset": "along a", "lowest_plasmon_eV": 14.06, "interband_onset_eV": null, "reflectance_percent": {"450 nm": 43, "550 nm": 49, "633 nm": 54, "650 nm": 55}, "permittivity_at_633_nm": {"ε1": -1.3, "ε2": 15}, "dip_in_reflectance": {"wavelength_nm": 410, "reflectance_percent": 42}, "interband_ε2": {"0.5 eV": 70, "0.75 eV": 46, "1 eV": 32, "1.25 eV": 26, "1.5 eV": 20, "2 eV": 15, "3 eV": 13, "5 eV": 8.7}, "plasmonic_quality_−ε1/ε2_at_633_nm": 0.09, "colour_CIELAB": {"L*": 76, "a*": 2, "b*": 7, "C*": 7}, "sunlight_absorbed_by_an_opaque_piece_percent": 42, "daylight_through_a_10_nm_film_percent": 31, "width_of_hyperbolic_range_eV": 0.0, "absorption_of_a_small_sphere_in_water_um2_per_um3": {"400 to 700 nm": 17, "700 to 1350 nm": 5.6}, "mean_interband_ε2_from_800_to_2500_nm": 36}, "ground_state": {"method": "r²SCAN", "program": "dft", "energy_above_hull_meV_per_atom": 78, "magnetic_order": "none"}, "notes_on_the_results": {"notes": ["The free electrons' plasma energy is 4.18 eV (4.8 along a, 3.9 along b and 3.7 along c). The plasmon is given for light polarised along a, where the crystal conducts best. That polarisation's ε₁ first rises through zero at 1.96 eV, but with an ε₂ of 12 that is too damped to count as a plasmon. The lowest zero that is sharp, or has little loss, is the plasmon at 14.06 eV.", "Up to 8 eV, the mean ε₂ of the transitions between bands has a local peak of 17 at 3.4 eV. For light polarised along a, the ε₂ of the transitions between bands is already over 1 at 0.3 eV, the lowest energy that is looked at, so no onset is given. A clear window, in which it stays under 1 just above the plasmon, is looked for only where the plasmon lies under 5 eV.", "At 633 nm, by axis, ε is 0.01 + 12i along a, −9.8 + 13i along b and 5.8 + 21i along c. Depending on the polarisation, it reflects 45% along a, 65% along b and 51% along c, a contrast of 20 points.", "The absorption of a small sphere of it in water has no strong, clear peak between 0.5 and 5 eV, but rises to 60 μm² per μm³ by 5 eV. The sphere's plasmon needs ε₁ near −3.5 and a small ε₂.", "From 1.11 eV to 2.53 eV, ε₁ is negative for one polarisation and positive for another, and that is the widest of several such stretches. But to count as hyperbolic it has to be larger in size than ε₂ in both, and no such range is 0.05 eV wide. Within that stretch it comes nearest at 1.52 eV, where ε is −6.6 + 19i along a, −18 + 23i along b and 9.1 + 19i along c."]}, "run_times": {"this_property": ["r²SCAN single point with independent-particle optics (8 atoms, 540 k-points, 270-point k-mesh for the optics, 112 bands, k·p interpolation between the k-points): 85 s on 4 vCPUs (AMD EPYC)."]}}